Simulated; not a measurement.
{"title": "First ligand exchange, on hydroxylated monoclinic HfO₂(001), with 7.6 bridging OH per nm²: AlMe₂(OiPr) monomer binds at O–H and loses Me as CH₄", "sort": "first ligand exchange", "process": "Steps of this sort occur in a precursor's half-cycle of atomic layer deposition. These molecules and this surface are one of many combinations that were calculated for comparison, and need not be a working process.", "equation": "O–H* + AlMe₂(OiPr) → O–AlMe(OiPr)* + CH₄", "notation": "A star marks what is bound to the surface. Me is methyl and OiPr is isopropoxo. AlMe₂(OiPr) arrives as a monomer. Such compounds can form dimers or chains, and the energies leave out what it takes to part those.", "surface": "hydroxylated monoclinic HfO₂(001), with 7.6 bridging OH per nm²", "molecules": ["AlMe₂(OiPr), isopropoxodimethylaluminium (DMAI)", "CH₄, methane"], "series": [{"series": "on several surfaces: AlMe₂(OiPr) monomer binds at X–H and loses Me as CH₄", "what_changes": "the surface", "here": "hydroxylated monoclinic HfO₂(001), with 7.6 bridging OH per nm²"}, {"series": "on hydroxylated monoclinic HfO₂(001), with 7.6 bridging OH per nm²: a precursor of Al binds at O–H and loses Me as CH₄", "what_changes": "the rest of the precursor", "here": "AlMe₂(OiPr) monomer"}, {"series": "on hydroxylated monoclinic HfO₂(001), with 7.6 bridging OH per nm²: AlMe₂(OiPr) monomer loses one Me after another, the first as it arrives from the gas", "what_changes": "the number of ligands already lost", "here": 0}], "method": {"slab": "The slab was cut from the bulk crystal, with 4 trilayers, of which the lowest is held. Water was split on it, at places that were sought with the learned potential PET-MAD and ranked in r²SCAN+rVV10. Its back has the same ending, which is held too. The cell has r²SCAN+rVV10's own lattice constants. For this record DFT relaxed all but the 36 held atoms of the slab's 120 (Hf₃₂H₁₆O₇₂), in a periodic cell of 10.18 by 10.37 Å at 90° (1.06 nm²) that is 27.5 Å high. Any DFT that went into making the slab beforehand, as for its lattice constants, was done in our DFT code, another plane-wave PAW code.", "dft": "Plane-wave PAW DFT in VASP 6.6.1, with a cutoff of 500 eV, the Γ point alone, Gaussian smearing of 0.01 eV and a dipole correction. Each gas is one molecule in a box, at the same cutoff. The PAW datasets are VASP's Al, C_GW_new, H_GW, Hf_sv_GW and O_GW_new, whose projectors are applied in real space on slabs. Structures were converged on r²SCAN+rVV10's own forces, to 0.03 eV/Å unless a doubt says otherwise, by our optimiser, in which a learned potential only chooses the next point. Each energy is then a single point from a fresh start, with its total moment held at a whole number. Where a closed shell on a slab had orbitals that polarise easily, or a narrow gap, a start with opposed moments was tried too, and a triplet if that won, if the gap was narrow or, in r²SCAN+rVV10, if one atom had filled and empty levels close together. A molecule with a small gap was tried at other total moments. Other methods began from r²SCAN+rVV10's moments, and on a slab kept an open shell's total. The lowest state is given, and that search can miss a lower one. The values in HSE06-D3(BJ), rev-vdW-DF2 and RPBE are such single points on r²SCAN+rVV10's structures, and not those methods' own minima or saddles. RPBE has no dispersion term, so can put a state that dispersion binds, as it does a large adsorbed molecule, far too high. Short launches in RPBE start each run, seed its spins, and print the charges of r²SCAN+rVV10's orbitals, which they then hold still. Their energies and forces, of which VASP can warn, aren't used.", "search": "Paths were searched with the potential PET-MAD (PET-MAD-S 1.6, learned from r²SCAN without spin), with D3(BJ) added. From 28 choices of reacting atoms it relaxed 224 poses with the bonds half made, tried to climb from 33 of them to saddles, and drove the bonds from 20 other starts, and found 49 paths, repeats included. The choices were of these sorts: at an OH bonded to two Hf, with that group's own hydrogen; at an OH bonded to two Hf, with the proton of a neighbour, an OH bonded to two Hf; at an O atom bonded to two Hf, with the proton of a neighbour, an OH bonded to two Hf; at an OH bonded to two Hf, with that group's own hydrogen, from a start that also touches an OH bonded to two Hf; at an OH bonded to two Hf, with that group's own hydrogen, from a start that also touches an O atom bonded to two Hf. A second learned potential made 192 further searches for saddles and relaxed 200 poses of the adsorbed gas. The path that is given began as the second potential's proposal. 6 of the lowest paths were then tried in DFT. The record gives one that runs downhill from the gas if there is one, and otherwise the lowest, preferring those without side reactions. Each saddle has a negative curvature in DFT, and was followed down on both sides. A lower path, or another reaction altogether, may exist. Any barrier between the gas and the path's start wasn't searched for in DFT.", "zero_point_terms": "They are harmonic, from the vibrations of 16 atoms at and around the reacting bonds, with all the others held. Each is for r²SCAN+rVV10's own states, and needn't suit a method whose value is between others. None is given for a value whose free molecule isn't wholly among those atoms. DFT's are from central differences of 0.03 Å, which soften the turning of an X–H, so that a free H₂'s or HF's reads up to about 200i cm⁻¹. "}, "known_errors": ["This sort of step missed our check against measurements. Against 4 measured apparent activation energies, of silanes with silica's OH and of water with Al–CH₃, with zero-point terms added, r²SCAN+rVV10 was off by 0.27 eV on average (31% of their mean size), and too low in 2. On the same structures the error was 0.26 eV (30%) in HSE06-D3(BJ), 0.28 eV (33%) in rev-vdW-DF2, 0.48 eV (56%) in RPBE. Of 5 differences over 0.3 eV between those cases, r²SCAN+rVV10 had the right sign in 3, and was off by 0.45 eV (55%) on average. One reference was measured in supercritical CO₂, and one is our slope through two measured rates. No barrier of a metal precursor, or on a nitride, was checked. As a rough test of energies, one molecule's ligand exchanges in r²SCAN+rVV10 released this share of a whole cycle's measured heat, which includes the film's condensation: 72% for Al₂O₃. These checks, and any counts of repeated searches, are from calculations in our DFT code, another code. On our DFT code's structures for 81 cases, VASP's barriers and energies differed from that code's by a mean 0.016 eV in r²SCAN+rVV10 (1.4% of their mean size), by 0.009 eV or less in HSE06-D3(BJ) and RPBE (under 1%), and by 0.031 eV in rev-vdW-DF2 (3%). In the 38 quickest of 64 cases that were repeated whole, r²SCAN+rVV10's values differed by a median 0.013 eV (1%). But three of those searches ended with another path or site, and had values up to fourfold, or 1.5 eV, apart.", "In 97 random steps of this kind, searched with one potential, a second search with twice the tries found a path more than 0.1 eV lower, or one with no barrier, in 16, where barriers averaged 0.9 eV. Three slower ones hadn't ended, and neither search can find a mechanism that wasn't among its routes.", "In our DFT code, a finer k-mesh moved barriers and reaction energies by under 0.01 eV on average (under 1%), and by 0.17 eV at most.", "Energies are electronic ones, extrapolated to no smearing, with no zero-point, thermal or entropy terms and no spin–orbit coupling. They hold for this slab and coverage, and the slab's size wasn't varied for this case."], "reacting_bonds": {"site_and_mechanism": "at an O atom bonded to two Hf, with the proton of a neighbour, an OH bonded to two Hf", "bonds_to_form": ["H117–C126", "Al121–O106"], "bonds_to_break": ["O114–H117", "Al121–C126"]}, "outcome": "One saddle was found on the path.", "values": [{"quantity": "barrier", "definition": "The energy of the saddle less that of the path's start.", "eV": {"r²SCAN+rVV10": 0.76, "HSE06-D3(BJ)": 0.82, "rev-vdW-DF2": 0.66, "RPBE": 0.6}, "agreement": "The slab's 3 methods with dispersion span 0.16 eV, or 21% of r²SCAN+rVV10's value.", "zero_point_term_to_add_eV": {"r²SCAN+rVV10": -0.09}}, {"quantity": "saddle's energy from the gas", "definition": "The energy of the saddle less that of the reactants apart. It's negative where the saddle lies below the gas's level.", "eV": {"r²SCAN+rVV10": -2.14, "HSE06-D3(BJ)": -2.12, "rev-vdW-DF2": -1.82, "RPBE": -0.13}, "agreement": "The slab's 3 methods with dispersion agree on the sign, and span 0.32 eV, or 15% of r²SCAN+rVV10's value. RPBE, without dispersion, has the same sign as r²SCAN+rVV10."}, {"quantity": "reverse barrier", "definition": "The energy of the saddle less that of the path's end.", "eV": {"r²SCAN+rVV10": 0.75, "HSE06-D3(BJ)": 0.86, "rev-vdW-DF2": 0.78, "RPBE": 1.14}, "agreement": "The slab's 3 methods with dispersion span 0.11 eV, or 15% of r²SCAN+rVV10's value.", "zero_point_term_to_add_eV": {"r²SCAN+rVV10": -0.09}}, {"quantity": "adsorption energy", "definition": "The energy of the path's start less that of the reactants apart. It's negative where the gas binds, before it reacts. Only places near the reacting sites were searched.", "eV": {"r²SCAN+rVV10": -2.9, "HSE06-D3(BJ)": -2.94, "rev-vdW-DF2": -2.48, "RPBE": -0.73}, "agreement": "The slab's 3 methods with dispersion agree on the sign, and span 0.46 eV, or 16% of r²SCAN+rVV10's value. RPBE, without dispersion, has the same sign as r²SCAN+rVV10."}, {"quantity": "reaction energy", "definition": "The energy of the products apart less that of the reactants apart. It's negative where the step releases energy. The surface after was relaxed from this path's end, and may not be in its lowest form.", "eV": {"r²SCAN+rVV10": -2.71, "HSE06-D3(BJ)": -2.75, "rev-vdW-DF2": -2.43, "RPBE": -1.35}, "agreement": "The slab's 3 methods with dispersion agree on the sign, and span 0.32 eV, or 12% of r²SCAN+rVV10's value. RPBE, without dispersion, has the same sign as r²SCAN+rVV10."}, {"quantity": "reaction energy to the lowest product found", "definition": "The same equation's energy, to the lowest product of a separate search over sites and conformers, which a learned potential proposed and DFT relaxed. No path to that product was calculated. This case's series take this value. Its route or site, before it relaxed: at an OH bonded to two Hf, with the proton of a neighbour, an OH bonded to two Hf. In it O103 is bonded to Al121, Hf93 and Hf98; O113 is bonded to H118, Al121, Hf97 and Hf93; Al121 is bonded to O103, O108, O133, C122 and O113.", "eV": {"r²SCAN+rVV10": -4.38, "HSE06-D3(BJ)": -4.36, "rev-vdW-DF2": -4.0, "RPBE": -2.67}, "agreement": "The slab's 3 methods with dispersion agree on the sign, and span 0.38 eV, or 9% of r²SCAN+rVV10's value. RPBE, without dispersion, has the same sign as r²SCAN+rVV10."}, {"quantity": "reaction energy before anything leaves", "definition": "The energy of the path's end less that of the reactants apart.", "eV": {"r²SCAN+rVV10": -2.9, "HSE06-D3(BJ)": -2.98, "rev-vdW-DF2": -2.6, "RPBE": -1.27}, "agreement": "The slab's 3 methods with dispersion agree on the sign, and span 0.38 eV, or 13% of r²SCAN+rVV10's value. RPBE, without dispersion, has the same sign as r²SCAN+rVV10."}, {"quantity": "desorption energy of what leaves", "definition": "The energy of the products apart less that of the path's end. It includes the surface's relaxation afterwards, and no barrier to it was searched for.", "eV": {"r²SCAN+rVV10": 0.19, "HSE06-D3(BJ)": 0.23, "rev-vdW-DF2": 0.17, "RPBE": -0.08}, "agreement": "The slab's 3 methods with dispersion agree on the sign, and span 0.06 eV, or 32% of r²SCAN+rVV10's value. RPBE, without dispersion, has the opposite sign to r²SCAN+rVV10.", "zero_point_term_to_add_eV": {"r²SCAN+rVV10": -0.03}}], "rate_constants": {"about": "log₁₀ of rates in s⁻¹ over one saddle at one site, by harmonic transition-state theory. Each takes its method's energies, and r²SCAN+rVV10's quantum vibrations of the atoms that the zero-point terms cover, with those under 50 cm⁻¹ raised to that. The spread is that of the methods with dispersion. It isn't the whole error, since tunnelling, other paths, anharmonic motion and the other atoms' entropy are left out. None is given where a barrier is too low for the theory, or from a molecule that the method binds by under 3kT. They haven't been checked against measurements, and aren't rates of growth or etching.", "tables": [{"of": "From the path's start over the saddle. The molecule can desorb instead, so this doesn't rank gases by how readily they react.", "rates": [{"celsius": 100, "log10_per_second": {"r²SCAN+rVV10": 4.2, "HSE06-D3(BJ)": 3.4, "rev-vdW-DF2": 5.4, "RPBE": 6.3}, "spread_in_decades": 2.0}, {"celsius": 200, "log10_per_second": {"r²SCAN+rVV10": 6.1, "HSE06-D3(BJ)": 5.5, "rev-vdW-DF2": 7.1, "RPBE": 7.8}, "spread_in_decades": 1.6}, {"celsius": 300, "log10_per_second": {"r²SCAN+rVV10": 7.4, "HSE06-D3(BJ)": 6.9, "rev-vdW-DF2": 8.2, "RPBE": 8.8}, "spread_in_decades": 1.3}, {"celsius": 400, "log10_per_second": {"r²SCAN+rVV10": 8.3, "HSE06-D3(BJ)": 7.8, "rev-vdW-DF2": 9.0, "RPBE": 9.5}, "spread_in_decades": 1.2}]}, {"of": "Backwards from the path's end over the saddle. The molecule can desorb instead, so this doesn't rank gases by how readily they react.", "rates": [{"celsius": 100, "log10_per_second": {"r²SCAN+rVV10": 2.2, "HSE06-D3(BJ)": 0.8, "rev-vdW-DF2": 1.8, "RPBE": null}, "spread_in_decades": 1.4}, {"celsius": 200, "log10_per_second": {"r²SCAN+rVV10": 4.0, "HSE06-D3(BJ)": 3.0, "rev-vdW-DF2": 3.7, "RPBE": null}, "spread_in_decades": 1.0}, {"celsius": 300, "log10_per_second": {"r²SCAN+rVV10": 5.2, "HSE06-D3(BJ)": 4.3, "rev-vdW-DF2": null, "RPBE": null}}, {"celsius": 400, "log10_per_second": {"r²SCAN+rVV10": null, "HSE06-D3(BJ)": 5.3, "rev-vdW-DF2": null, "RPBE": null}}]}]}, "notes": ["HSE06-D3(BJ)'s exact exchange is on VASP's coarser grid (PRECFOCK = Fast). "], "states": {"about": "All of these are r²SCAN+rVV10's, unless a key names another method. An atom's number is its place in the cell, and a bonded neighbour is any atom within about 1.3 times the sum of the covalent radii, which at a saddle can be a mere contact. Energies count from the surface before the step, with any arriving gas far away. An imaginary wavenumber is from DFT's curvature along a direction that the optimiser's model gave, so its size is roughly a lower limit. Stiff vibrations are the harmonic ones above 1300 cm⁻¹, of the atoms around the reacting bonds alone. A slab's gap and edges are those of the whole thin slab at its k-points, surface states and underside included, so they aren't the material's own. Where a molecule has no bound empty level, its LUMO is a state of its box. The dipole is the whole cell's, and is positive where its positive end is on top. Bader's charges are from VASP's smooth valence density, in basins that critic2 found, and in tests lay up to 0.23 e from those of our DFT code (about 6% of Si's, and 10% of H's). ", "in_order": [{"state": "the surface before the step", "is": "a minimum", "lengths_Å": {"O114–H117": 0.96}, "stiff_vibrations_per_cm": [3817], "bonded_neighbours_Å": {"O106": "Hf99 1.96, Hf94 2.02", "O114": "H117 0.96, Hf98 2.13, Hf94 2.19", "H117": "O114 0.96"}, "bader_charges_e": {"O106": -1.25, "O114": -1.3, "H117": 0.64}, "gap_eV": {"r²SCAN+rVV10": 4.8, "HSE06-D3(BJ)": 5.93}, "band_edges_from_the_vacuum_eV": {"r²SCAN+rVV10": {"highest_filled": -7.11, "lowest_empty": -2.31}, "HSE06-D3(BJ)": {"highest_filled": -7.85, "lowest_empty": -1.92}}, "dipole_e_Å": -0.01}, {"state": "the arriving gas", "is": "a molecule of AlC₅H₁₃O", "lengths_Å": {"Al121–C126": 1.95}, "bonded_neighbours_Å": {"Al121": "O133 1.70, C122 1.94, C126 1.95", "C126": "H127 1.09, H128 1.10, H129 1.10, Al121 1.95"}, "bader_charges_e": {"Al121": 2.29, "C126": -0.67}, "homo_lumo_gap_eV": {"r²SCAN+rVV10": 5.95, "HSE06-D3(BJ)": 6.39}}, {"state": "the path's start", "is": "a minimum", "energy_eV": -2.9, "lengths_Å": {"H117–C126": 2.03, "Al121–O106": 1.82, "O114–H117": 0.97, "Al121–C126": 1.98}, "bonded_neighbours_Å": {"O106": "Al121 1.82, Hf94 2.10, Hf99 2.13", "O114": "H117 0.97, Hf98 2.12, Hf94 2.14", "H117": "O114 0.97", "Al121": "O106 1.82, O133 1.83, C122 1.97, C126 1.98", "C126": "H129 1.10, H128 1.10, H127 1.10, Al121 1.98"}, "bader_charges_e": {"O106": -1.44, "O114": -1.34, "H117": 0.67, "Al121": 2.37, "C126": -0.65, "sum over the atoms from the gas": 0.1}, "gap_eV": {"r²SCAN+rVV10": 4.08, "HSE06-D3(BJ)": 5.08}, "dipole_e_Å": 0.12, "other_bonds_since_the_reactants": "Hf99–O133 formed"}, {"state": "the saddle", "is": "a saddle", "energy_eV": -2.14, "lengths_Å": {"H117–C126": 1.26, "Al121–O106": 1.76, "O114–H117": 1.4, "Al121–C126": 2.17}, "angles_deg": {"O114–H117–C126": 165, "Al121–C126–H117": 67, "C126–Al121–O106": 116}, "imaginary_wavenumber_per_cm": 614, "bonded_neighbours_Å": {"O106": "Al121 1.76, Hf94 2.13, Hf99 2.13", "O114": "Hf98 2.04, Hf94 2.04", "H117": "C126 1.26", "Al121": "O106 1.76, O133 1.77, C122 1.95, C126 2.17", "C126": "H127 1.09, H128 1.09, H129 1.10, H117 1.26, Al121 2.17"}, "bader_charges_e": {"O106": -1.45, "O114": -1.26, "H117": 0.36, "Al121": 2.39, "C126": -0.55}, "gap_eV": {"r²SCAN+rVV10": 4.6, "HSE06-D3(BJ)": 5.73}, "dipole_e_Å": 0.45, "other_bonds_since_the_reactants": "Hf99–O133 formed"}, {"state": "the path's end", "is": "a minimum", "energy_eV": -2.9, "lengths_Å": {"H117–C126": 1.09, "Al121–O106": 1.78, "O114–H117": 2.56, "Al121–C126": 4.75}, "bonded_neighbours_Å": {"O106": "Al121 1.78, Hf99 2.12, Hf94 2.14", "O114": "Hf94 1.99, Hf98 1.99", "H117": "C126 1.09", "Al121": "O106 1.78, O133 1.78, O115 1.86, C122 1.93", "C126": "H129 1.09, H127 1.09, H117 1.09, H128 1.09"}, "bader_charges_e": {"O106": -1.43, "O114": -1.24, "H117": 0.05, "Al121": 2.4, "C126": -0.06}, "gap_eV": {"r²SCAN+rVV10": 4.48, "HSE06-D3(BJ)": 5.59}, "dipole_e_Å": 0.31, "other_bonds_since_the_reactants": "Hf99–O133 and O115–Al121 formed"}, {"state": "the surface after the step", "is": "a minimum", "lengths_Å": {"Al121–O106": 1.78}, "stiff_vibrations_per_cm": [1436, 1439, 3012, 3087, 3098], "bonded_neighbours_Å": {"O106": "Al121 1.78, Hf99 2.12, Hf94 2.14", "O114": "Hf94 1.99, Hf98 1.99", "Al121": "O106 1.78, O133 1.78, O115 1.86, C122 1.93"}, "bader_charges_e": {"O106": -1.43, "O114": -1.24, "Al121": 2.4}, "gap_eV": {"r²SCAN+rVV10": 4.48, "HSE06-D3(BJ)": 5.58}, "band_edges_from_the_vacuum_eV": {"r²SCAN+rVV10": {"highest_filled": -6.24, "lowest_empty": -1.77}, "HSE06-D3(BJ)": {"highest_filled": -6.95, "lowest_empty": -1.37}}, "dipole_e_Å": 0.31, "other_bonds_since_the_reactants": "Hf99–O133 and O115–Al121 formed"}, {"state": "the leaving gas", "is": "a molecule of CH₄", "lengths_Å": {"H117–C126": 1.09}, "bonded_neighbours_Å": {"H117": "C126 1.09", "C126": "H127 1.09, H128 1.09, H117 1.09, H129 1.09"}, "bader_charges_e": {"H117": 0.0, "C126": 0.0}, "homo_lumo_gap_eV": {"r²SCAN+rVV10": 9.68, "HSE06-D3(BJ)": 10.15}}]}, "structures": {"about": "Positions in Å of the reacting groups and the atoms that hold them, with the vacuum along +z. The slab is periodic in its plane, so two bonded atoms may be printed a cell apart. The minima and saddles are r²SCAN+rVV10's.", "the path's start": "Hf94 1.63 7.97 15.47; Hf98 3.75 10.58 15.74; Hf99 3.79 5.42 15.91; O106 2.13 6.43 16.81; O114 2.99 8.92 16.81; O115 2.93 3.73 16.87; H117 2.89 8.84 17.77; Al121 2.55 6.37 18.57; C122 1.45 5.03 19.51; H123 1.81 4.86 20.54; H124 1.31 4.03 19.07; H125 0.44 5.44 19.62; C126 2.46 8.07 19.59; H127 1.57 8.68 19.37; H128 3.33 8.74 19.58; H129 2.35 7.78 20.65; C130 5.05 3.87 19.25; C131 5.26 5.34 18.93; C132 5.30 6.19 20.18; O133 4.22 5.83 18.05; H134 5.86 3.51 19.89; H135 5.05 3.26 18.34; H136 4.10 3.72 19.78; H137 6.21 5.46 18.40; H138 6.13 5.88 20.82; H139 5.44 7.25 19.92; H140 4.38 6.10 20.76", "the saddle": "Hf94 1.65 8.02 15.46; Hf98 3.72 10.52 15.78; Hf99 3.78 5.43 15.89; O106 2.14 6.44 16.81; O114 2.91 8.94 16.79; O115 2.85 3.84 17.01; H117 2.81 8.57 18.13; Al121 2.66 6.56 18.49; C122 1.58 5.61 19.80; H123 1.98 5.65 20.82; H124 1.49 4.56 19.52; H125 0.56 6.01 19.85; C126 2.61 8.54 19.37; H127 1.55 8.57 19.65; H128 2.99 9.56 19.42; H129 3.17 8.01 20.15; C130 5.12 4.18 19.42; C131 5.36 5.60 18.94; C132 5.50 6.57 20.10; O133 4.30 6.04 18.06; H134 5.91 3.88 20.11; H135 5.15 3.48 18.58; H136 4.16 4.09 19.93; H137 6.29 5.65 18.37; H138 6.39 6.33 20.69; H139 5.61 7.60 19.73; H140 4.64 6.52 20.78", "the path's end": "Hf94 1.67 8.01 15.49; Hf98 3.68 10.50 15.83; Hf99 3.86 5.47 15.83; O106 2.12 6.30 16.70; O114 2.80 9.00 16.80; O115 2.73 3.96 17.29; H117 1.59 9.29 19.04; Al121 2.51 5.53 18.26; C122 1.43 5.61 19.86; H123 1.43 6.61 20.30; H124 1.76 4.91 20.64; H125 0.39 5.36 19.63; C126 0.78 9.74 19.61; H127 -0.14 9.17 19.48; H128 0.63 10.77 19.26; H129 1.04 9.77 20.67; C130 5.30 4.70 19.77; C131 5.31 5.98 18.95; C132 5.22 7.23 19.79; O133 4.21 5.98 18.01; H134 6.15 4.67 20.45; H135 5.36 3.82 19.12; H136 4.38 4.63 20.37; H137 6.23 6.03 18.36; H138 6.08 7.31 20.46; H139 5.19 8.11 19.15; H140 4.31 7.22 20.40"}, "run_times": ["search for the step's paths with the learned potential PET-MAD and D3(BJ) (140 atoms): 6,990 s on 16 vCPUs (AMD EPYC).", "first guesses at the step's saddles with the learned potential PET-MAD and D3(BJ) (140 atoms): 496 s on 16 vCPUs (Intel Xeon).", "searches for saddles and their ends with a learned potential, and not DFT, 3 runs (140 atoms): 48 to 237 s each on one shared H100.", "turning groups about their bonds, with no energies: 4 s on 4 vCPUs (AMD EPYC).", "relaxations with a learned potential, and not DFT, 2 runs (135 to 140 atoms): 46 to 70 s each on one shared H100.", "checks of the proposed structures with the learned potential PET-MAD and D3(BJ), 2 runs (140 atoms): 52 to 382 s each on 8 vCPUs (AMD EPYC).", "r²SCAN+rVV10 relaxation in VASP, with the learned potential PET-MAD choosing the steps, 10 runs (120 to 140 atoms): 458 to 1,354 s each on 32 vCPUs (AMD EPYC, Intel Xeon).", "r²SCAN+rVV10 single point in VASP, after a rough start in RPBE, 13 runs (120 to 140 atoms): 282 to 606 s each on 32 vCPUs (AMD EPYC, Intel Xeon).", "r²SCAN+rVV10 relaxation of a molecule in VASP, with the learned potential PET-MAD choosing the steps, 3 runs (5 to 20 atoms): 87 to 2,907 s each on 8 vCPUs (AMD EPYC, Intel Xeon).", "r²SCAN+rVV10 single point of a molecule in VASP, after a rough start in RPBE, 3 runs (5 to 20 atoms): 100 to 180 s each on 8 vCPUs (AMD EPYC, Intel Xeon).", "r²SCAN+rVV10 search for saddles and their ends in VASP, with the learned potential PET-MAD choosing the steps (140 atoms): 16,519 s on 32 vCPUs (AMD EPYC).", "search for the lowest product with the learned potential PET-MAD and D3(BJ) (140 atoms): 386 s on 16 vCPUs (Intel Xeon).", "rev-vdW-DF2 single point in VASP, after a rough start in RPBE, 6 runs (120 to 140 atoms): 290 to 416 s each on 16 vCPUs (AMD EPYC, Intel Xeon).", "RPBE single point in VASP, after a rough start in RPBE, 6 runs (120 to 140 atoms): 202 to 371 s each on 16 vCPUs (AMD EPYC, Intel Xeon).", "HSE06-D3(BJ) single point in VASP, after a rough start in RPBE, 6 runs (120 to 140 atoms): 653 to 1,124 s each on 32 vCPUs (AMD EPYC, Intel Xeon).", "rev-vdW-DF2 single point of a molecule in VASP, after a rough start in RPBE, 2 runs (5 to 20 atoms): 30 to 233 s each on 8 vCPUs (AMD EPYC, Intel Xeon).", "RPBE single point of a molecule in VASP, after a rough start in RPBE, 2 runs (5 to 20 atoms): 17 to 55 s each on 8 vCPUs (AMD EPYC, Intel Xeon).", "HSE06-D3(BJ) single point of a molecule in VASP, after a rough start in RPBE, 2 runs (5 to 20 atoms): 24 to 199 s each on 8 vCPUs (AMD EPYC, Intel Xeon).", "r²SCAN+rVV10 force constants by finite differences in VASP, 5 runs (120 to 140 atoms): 5,006 to 9,928 s each on 32 vCPUs (AMD EPYC).", "r²SCAN+rVV10 force constants by finite differences in VASP, 2 runs (5 to 20 atoms): 524 to 3,927 s each on 8 vCPUs (AMD EPYC)."]}